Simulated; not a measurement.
{"formula": "PbZrO4", "space_group": "I4_1/a", "property": "infrared spectrum", "method": {"name": "r²SCAN, from the harmonic vibrations at Γ and the Born charges", "program": "dft", "known_error": "In our tests of r²SCAN on 200 measured infrared and Raman lines of 41 crystals, half of the frequencies were within 1.6% and nine in ten within 7%, soft ones worst, but no intensity was compared with a measurement."}, "notes": ["By symmetry, the optical modes are 3Ag + 5Bg + 5Eg, seen in Raman spectra alone; 4Au + 4Eu, seen in infrared spectra alone; and 3Bu, seen in neither.", "Only a few kinds of bond are examined in naming a mode's motion, so it may also stretch others.", "The lines are at their harmonic, transverse frequencies. Stability away from Γ wasn't calculated. Intensities are areas, averaged over directions and for a mole of the formula as it's written. A relative one has the largest as 100, and is null where symmetry forbids the line. Brackets give the direction of the field that is absorbed. Only the main shares of the kinetic energy are given.", "The values leave out spin–orbit coupling.", "The remaining notes are on the crystal's structure and ground state.", "The gap in r²SCAN is typically 20 to 30% too narrow, by our tests."], "caution": "Some of these results are doubtful; see the notes after them.", "structure": {"origin_choice": 2, "cell": {"a": 5.209, "c": 10.763}, "sites": [["Pb", "4a", 0, 0.25, 0.125], ["Zr", "4b", 0, 0.25, 0.625], ["O", "16f", 0.2166, 0.0267, 0.7816]], "relaxed_in": "r²SCAN", "starting_structure": "a calculated one from the Open Quantum Materials Database"}, "values": {"infrared_active_lines": 8, "strongest_line_cm-1": 394, "its_intensity_km_per_mol": 1701, "total_intensity_km_per_mol": 6310, "highest_polar_longitudinal_frequency_cm-1": 657, "lines": [{"frequency_cm-1": 13, "symmetry": "Au (∥ c)", "relative_intensity": 6, "raman_active": false, "kinetic_energy": "O 41%, Pb 33%, Zr 27%"}, {"frequency_cm-1": 47, "symmetry": "Eu (⊥ c)", "relative_intensity": 60, "raman_active": false, "kinetic_energy": "O 86%"}, {"frequency_cm-1": 73, "symmetry": "Bg", "relative_intensity": null, "raman_active": true, "kinetic_energy": "Pb 78%"}, {"frequency_cm-1": 111, "symmetry": "Eg", "relative_intensity": null, "raman_active": true, "kinetic_energy": "Pb 81%, Zr 15%"}, {"frequency_cm-1": 182, "symmetry": "Ag", "relative_intensity": null, "raman_active": true, "kinetic_energy": "O 100%"}, {"frequency_cm-1": 211, "symmetry": "Bu", "relative_intensity": null, "raman_active": false, "kinetic_energy": "O 100%"}, {"frequency_cm-1": 211, "symmetry": "Eg", "relative_intensity": null, "raman_active": true, "kinetic_energy": "Zr 79%"}, {"frequency_cm-1": 217, "symmetry": "Eu (⊥ c)", "relative_intensity": 22, "raman_active": false, "kinetic_energy": "Zr 66%, Pb 22%"}, {"frequency_cm-1": 234, "symmetry": "Au (∥ c)", "relative_intensity": 25, "raman_active": false, "kinetic_energy": "O 53%, Zr 42%"}, {"frequency_cm-1": 239, "symmetry": "Bg", "relative_intensity": null, "raman_active": true, "kinetic_energy": "Zr 78%, O 15%"}, {"frequency_cm-1": 267, "symmetry": "Bg", "relative_intensity": null, "raman_active": true, "kinetic_energy": "O 82%"}, {"frequency_cm-1": 294, "symmetry": "Ag", "relative_intensity": null, "raman_active": true, "kinetic_energy": "O 100%", "motion": "stretches Zr–O"}, {"frequency_cm-1": 310, "symmetry": "Eg", "relative_intensity": null, "raman_active": true, "kinetic_energy": "O 93%"}, {"frequency_cm-1": 354, "symmetry": "Au (∥ c)", "relative_intensity": 71, "raman_active": false, "kinetic_energy": "O 89%", "motion": "stretches Zr–O"}, {"frequency_cm-1": 394, "symmetry": "Eu (⊥ c)", "relative_intensity": 100, "raman_active": false, "kinetic_energy": "O 91%", "motion": "stretches Zr–O"}, {"frequency_cm-1": 434, "symmetry": "Eg", "relative_intensity": null, "raman_active": true, "kinetic_energy": "O 97%", "motion": "stretches Zr–O"}, {"frequency_cm-1": 511, "symmetry": "Bg", "relative_intensity": null, "raman_active": true, "kinetic_energy": "O 95%", "motion": "stretches Zr–O"}, {"frequency_cm-1": 518, "symmetry": "Eu (⊥ c)", "relative_intensity": 87, "raman_active": false, "kinetic_energy": "O 93%", "motion": "stretches Pb–O"}, {"frequency_cm-1": 570, "symmetry": "Au (∥ c)", "relative_intensity": 0, "raman_active": false, "kinetic_energy": "O 99%", "motion": "stretches Pb–O and Zr–O"}, {"frequency_cm-1": 570, "symmetry": "Bu", "relative_intensity": null, "raman_active": false, "kinetic_energy": "O 100%"}, {"frequency_cm-1": 608, "symmetry": "Bg", "relative_intensity": null, "raman_active": true, "kinetic_energy": "O 98%", "motion": "stretches Pb–O"}, {"frequency_cm-1": 639, "symmetry": "Bu", "relative_intensity": null, "raman_active": false, "kinetic_energy": "O 100%", "motion": "stretches Zr–O"}, {"frequency_cm-1": 653, "symmetry": "Ag", "relative_intensity": null, "raman_active": true, "kinetic_energy": "O 100%", "motion": "stretches Pb–O"}, {"frequency_cm-1": 659, "symmetry": "Eg", "relative_intensity": null, "raman_active": true, "kinetic_energy": "O 98%", "motion": "stretches Pb–O"}]}, "ground_state": {"method": "r²SCAN", "program": "dft", "energy_above_hull_meV_per_atom": 47, "magnetic_order": "none"}, "notes_on_the_results": {"notes": ["The second strongest line, at 518 cm⁻¹, is 87% as strong as the strongest, so a small error could make them change places.", "The Born charges, as means over directions and each element's atoms, are 4.59 for Pb, 5.58 for Zr and −2.54 for O. A line's dipole needn't follow from the mean Born charges, since their principal values run from −3.30 to −1.78 for O.", "The polar mode at 13 cm⁻¹ is so soft that a small error in the forces would move it far.", "The lowest vibration at Γ, at 13 cm⁻¹, is too near zero to tell whether the crystal would distort."]}, "run_times": {"this_property": ["r²SCAN DFPT Γ-point phonons, permittivity and Born charges with their ground state (12 atoms, 5×5×5 k-mesh, further k-points of its own for the field's response): 4 s on one H100 GPU.", "r²SCAN DFPT Γ-point phonons with their ground state (12 atoms, 432 k-points): 5 s on one H100 GPU.", "Together these used 9 s of an H100."]}}